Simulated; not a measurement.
{"formula": "Sr4RhSb", "space_group": "C2/c", "property": "Mössbauer parameters", "of": {"nucleus": "121Sb"}, "method": {"name": "r²SCAN", "program": "dft", "known_error": "These runs use the DFT code's usual PAW data, as the ground state did."}, "notes": ["The parameters are for atoms at rest. Velocities are for the γ ray of 37.13 keV. The coupling is eQVzz, for the ground level's tabulated quadrupole moment Q of −543 mb (Stone, IAEA, INDC(NDS)-0833, 2021).", "The hyperfine field rests on the calculated magnetic order, leaves out its orbital and dipolar parts, and isn't given as a value. At Sb in Pd₂MnSb it was 15% too large (Phys. Rev. C 13, OSTI 7362589).", "Spin–orbit coupling is left out, which can move the gradients at and beside Sb. In our tests it moved some heavy elements' by next to nothing, and Bi's in Bi₂Se₃ by over half.", "The gradients are those of the magnetic state, whose order, uneven filling of the orbitals or slight distortion can give a site a gradient or an asymmetry that the structure's symmetry forbids."], "caution": "The crystal's structure or ground state is in some doubt; see the notes after the results.", "values": {"sites": {"Sb": {"isomer_shift_mm_per_s": 1.06, "quadrupole_coupling_mm_per_s": -2.86, "Vzz_1e21_V_per_m2": 6.52, "asymmetry": 0.45, "Vzz_axis": "at 62° to its shortest bond (to Sr)", "contact_hyperfine_field_T": null}}}, "structure": {"cell": {"a": 9.988, "b": 14.675, "c": 6.984, "beta": 121.51}, "sites": [["Sr", "8f", 0.117, 0.1725, 0.0854], ["Sr", "8f", 0.2198, 0.4423, 0.2957], ["Rh", "4e", 0, 0.0005, 0.25], ["Sb", "4e", 0, 0.6329, 0.25]], "relaxed_in": "r²SCAN", "starting_structure": "a calculated one from the Alexandria database"}, "ground_state": {"method": "r²SCAN", "program": "dft", "energy_above_hull_meV_per_atom": 57, "magnetic_order": "ferromagnetic", "kind_of_order_is_decided_in_this_method": false}, "notes_on_the_results": {"notes": ["At Sb the calculation gives a contact hyperfine field of −1.9 T, counted as positive along the crystal's net spin moment.", "The isomer shift is against InSb, from the density at the nucleus by a straight line that is fitted to the measured shifts of 16 sites. How well it ranks similar crystals hasn't been tested.", "The remaining notes are on the crystal's structure and ground state.", "DFT often gives a metal weak moments that the real one lacks, so this one's may not be real."]}, "run_times": {"this_property": ["r²SCAN single point with electric field gradients (12 atoms, 441 k-points, spin-polarised): 3.2 min on 16 vCPUs (Intel Xeon).", "r²SCAN single point with electric field gradients on a coarser k-mesh as a check (12 atoms, 245 k-points, spin-polarised): 3.0 min on 16 vCPUs (Intel Xeon).", "Together these used 98 vCPU-minutes."]}}